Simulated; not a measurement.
{"formula": "Mg2Pt4In3", "space_group": "Cmce", "property": "optical response and colour of a metal", "method": {"name": "r²SCAN", "program": "dft", "known_error": "In our tests on 21 metals, its reflectance near 633 nm missed the measured one by 4 percentage points in the median, but by 19 to 28 in copper, TiN and AuAl₂, and in an earlier test by 38 in VN."}, "notes": ["The spectrum is that of independent particles, without local fields or spin–orbit coupling. The free electrons' damping isn't calculated, but taken as 0.1 eV. The transitions between bands are smeared by 0.1 eV, and their lifetimes, which would smooth peaks and dips, are left out.", "A reflectance is a flat surface's at normal incidence, and the colour is that of its mirror reflection in daylight. They and ε are means over polarisations. The film is free-standing and has that mean ε, and the sunlight is AM1.5G. The sphere is far smaller than the wavelength, and a value for a range is a mean over photon energy.", "The lowest plasmon is taken as the first energy at which ε₁ rises through zero with an ε₂ under 2, or under 5 if that zero is sharp. The strongest peak of energy loss can lie far higher. Over 8 eV ε₁ often grazes zero, so the plasmon can be many eV wide, and another zero could have counted. Its energy hasn't been tested against measurement."], "values": {"unscreened_plasma_energy_of_free_electrons_eV": 4.52, "least_unscreened_plasma_energy_over_polarisations_eV": 3.53, "polarisation_of_plasmon_and_onset": "along b", "lowest_plasmon_eV": 12.23, "interband_onset_eV": null, "reflectance_percent": {"450 nm": 52, "550 nm": 61, "633 nm": 65, "650 nm": 67}, "permittivity_at_633_nm": {"ε1": -8.9, "ε2": 14}, "interband_ε2": {"0.5 eV": 111, "0.75 eV": 65, "1 eV": 42, "1.25 eV": 25, "1.5 eV": 20, "2 eV": 14, "3 eV": 9.2, "5 eV": 5.9}, "plasmonic_quality_−ε1/ε2_at_633_nm": 0.63, "colour_CIELAB": {"L*": 82, "a*": 1, "b*": 8, "C*": 8}, "sunlight_absorbed_by_an_opaque_piece_percent": 32, "daylight_through_a_10_nm_film_percent": 32, "width_of_hyperbolic_range_eV": 0.0, "absorption_of_a_small_sphere_in_water_um2_per_um3": {"400 to 700 nm": 23, "700 to 1350 nm": 4.0}, "mean_interband_ε2_from_800_to_2500_nm": 47}, "structure": {"cell": {"a": 5.771, "b": 17.383, "c": 6.889}, "sites": [["Mg", "8f", 0, 0.0924, 0.4087], ["Pt", "8e", 0.25, 0.4196, 0.25], ["Pt", "8f", 0, 0.1581, 0.0475], ["In", "4a", 0, 0, 0], ["In", "8e", 0.25, 0.261, 0.25]], "relaxed_in": "r²SCAN", "starting_structure": "a guess, made by putting other elements into a known structure and scaling its cell"}, "ground_state": {"method": "r²SCAN", "program": "dft", "energy_above_hull_meV_per_atom": 153, "magnetic_order": "none"}, "notes_on_the_results": {"notes": ["The free electrons' plasma energy is 4.52 eV (3.5 along a, 5.2 along b and 4.6 along c). The plasmon is given for light polarised along b, where the crystal conducts best. With the transitions between bands, the lowest plasmon lies at 12.23 eV, where that polarisation's ε₁ rises through zero and ε₂, with the free electrons' part, is 1.3.", "For light polarised along b, the ε₂ of the transitions between bands is already over 1 at 0.3 eV, the lowest energy that is looked at, so no onset is given. A clear window, in which it stays under 1 just above the plasmon, is looked for only where the plasmon lies under 5 eV.", "At 633 nm, by axis, ε is −5.0 + 20i along a, −9.2 + 12i along b and −13 + 11i along c. Depending on the polarisation, it reflects 59% along a, 65% along b and 73% along c, a contrast of 14 points.", "The absorption of a small sphere of it in water has no strong, clear peak between 0.5 and 5 eV, but rises to 74 μm² per μm³ by 5 eV. The sphere's plasmon needs ε₁ near −3.5 and a small ε₂."]}, "run_times": {"this_property": ["r²SCAN single point with independent-particle optics (18 atoms, 200 k-points, 100-point k-mesh for the optics, 273 bands, k·p interpolation between the k-points): 93 s on 16 vCPUs (Intel Xeon)."]}}